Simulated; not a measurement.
{"formula": "Rb2Fe(SO4)2·6H2O", "space_group": "P2_1/c", "property": "band gap", "method": {"name": "HSE06, without phonons or spin–orbit coupling", "program": "dft", "known_error": "In our tests on 44 magnetic insulators of 3d metals, HSE06 missed the measured gap, mostly an edge of absorption, by 0.7 eV on average, and was usually too wide."}, "notes": ["The least direct gap is taken within one spin.", "Excitations within a partly filled d shell can absorb light far below this gap.", "Coordinates of k are in the reciprocal axes of the conventional cell.", "The remaining notes are on the crystal's structure and ground state.", "r²SCAN+U can choose the wrong magnetic order, or give one to a crystal that really has none."], "caution": "The crystal's structure or ground state is in some doubt; see the notes after the results.", "values": {"band_gap_eV": 4.29, "gap_type": "between opposite spins", "valence_top_at": "zone-boundary point k = (0, 0.5, 0.5)", "conduction_bottom_at": "Γ", "least_direct_gap_eV": 4.3, "least_direct_gap_at": "Γ", "sizes_of_the_largest_moments_within_atomic_spheres_μB": {"Fe": 3.49}}, "structure": {"cell": {"a": 6.276, "b": 12.413, "c": 9.172, "beta": 105.29}, "sites": [["Rb", "4e", 0.3458, 0.1507, 0.63], ["Fe", "2a", 0, 0, 0], ["H", "4e", 0.0135, 0.6891, 0.6529], ["H", "4e", 0.0786, 0.5996, 0.7778], ["H", "4e", 0.0952, 0.1282, 0.2485], ["H", "4e", 0.3233, 0.097, 0.2166], ["H", "4e", 0.3249, 0.6449, 0.5273], ["H", "4e", 0.3375, 0.5631, 0.3999], ["S", "4e", 0.2712, 0.6377, 0.097], ["O", "4e", 0.0164, 0.1142, 0.8242], ["O", "4e", 0.0576, 0.6749, 0.1208], ["O", "4e", 0.17, 0.1182, 0.1685], ["O", "4e", 0.2332, 0.5726, 0.9577], ["O", "4e", 0.2985, 0.5689, 0.4967], ["O", "4e", 0.3905, 0.57, 0.2271], ["O", "4e", 0.4118, 0.7322, 0.0877]], "relaxed_in": "r²SCAN+U (U = 2.5 eV on Fe)", "starting_structure": "a measured one from the Crystallography Open Database"}, "ground_state": {"method": "r²SCAN+U", "program": "dft", "energy_above_hull_meV_per_atom": 0, "band_gap_eV": 3.67, "magnetic_order": "ferromagnetic", "kind_of_order_is_decided_in_this_method": false}, "notes_on_the_results": {"notes": ["The valence top is in the minority spin, and the conduction bottom in the other.", "The remaining notes are on the crystal's structure and ground state.", "The magnetic order is undecided, since the lowest states are too close to rank with confidence."]}, "run_times": {"this_property": ["HSE06 single point with band energies (62 atoms, 12 k-points, bands at 8 k-points, spin-polarised): 2.1 min on 32 vCPUs (AMD EPYC)."]}}